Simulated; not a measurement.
{"formula": "ZrNi5Al2", "space_group": "I4/mmm", "property": "plasma frequency and Fermi velocity", "method": {"name": "r²SCAN", "program": "The DFT code and BoltzTraP2 26.3.1", "known_error": "In our tests on 28 metals, its plasma frequencies missed the measured ones by 13% in the median and were mostly too high, most of all in the magnets Fe and FeSn, at 1.7 and 2.6 times the measured."}, "notes": ["BoltzTraP2 interpolated the bands from 1368 irreducible k-points. The sums over the Fermi surface are at 300 K, without spin–orbit coupling. The plasma frequency is Drude's, unscreened. All electrons are taken to have one mean free path λ, which isn't calculated. Correlations that make electrons heavier are left out."], "values": {"plasma_frequency_eV": 3.51, "rms_fermi_velocity_1e5_m_per_s": 4.28, "resistivity_times_mean_free_path_1e-16_ohm_m2": 18.2, "lowest_plasma_frequency_eV": 2.64, "highest_plasma_frequency_eV": 3.87, "resistivity_times_mean_free_path_along_best_axis_1e-16_ohm_m2": 15.0, "resistivity_times_mean_free_path_along_worst_axis_1e-16_ohm_m2": 31.1}, "structure": {"cell": {"a": 3.828, "c": 13.461}, "sites": [["Zr", "2a", 0, 0, 0], ["Ni", "2b", 0, 0, 0.5], ["Ni", "8g", 0, 0.5, 0.1355], ["Al", "4e", 0, 0, 0.2521]], "relaxed_in": "r²SCAN", "starting_structure": "a calculated one from the Alexandria database"}, "ground_state": {"method": "r²SCAN", "program": "dft", "energy_above_hull_meV_per_atom": 27, "magnetic_order": "none"}, "notes_on_the_results": {"notes": ["The plasma frequency is 3.87 eV in the ab plane and 2.64 along c, with a root mean square of 3.51. On their own k-mesh, these sums have 0.32 states per eV and atom at the Fermi level.", "The resistivity times λ is 15.0 × 10⁻¹⁶ Ω m² in the ab plane and 31.1 along c, with a harmonic mean of 18.2."]}, "run_times": {"this_property": ["r²SCAN single point with band energies, 2 runs (8 atoms, 400 k-points): 10 s (bands at 87 k-points) and 15 s (bands at 210 k-points) on 4 vCPUs (AMD EPYC).", "r²SCAN single point with band energies, 6 runs (8 atoms, 400 k-points): from 7 s (bands at 320 k-points) to 13 s (bands at 684 k-points) on 16 vCPUs (AMD EPYC), summing to 60 s.", "BoltzTraP2, band interpolation and Boltzmann transport, 4 runs (8 atoms, 6 bands): from 4 s (87 irreducible k-points) to 17 s (1,368 irreducible k-points) on 4 vCPUs (Intel Xeon), summing to 33 s.", "Together these used 20 vCPU-minutes."]}}